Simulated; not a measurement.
{"material": "R-3m PdCoO₂(01-12) on Fm-3m Ca(111)", "family": "joints between two conductors", "design": {"substrate": "Ca", "film": "PdCoO2", "fit": 1}, "method": "One abrupt interface between two stoichiometric slabs in vacuum, at 0 K, with the film strained to the substrate. Indices are on the axes of each space group's standard setting. Each crystal was relaxed beforehand in r²SCAN+rVV10 in VASP. The learned potential PET-MAD ranked its faces and endings, and with D3 chose the arrangement, and but for magnetic metals and some other magnets set the film's thinning and inner displacements and each slab's far face, which DFT holds as they are. r²SCAN+rVV10 in our DFT code (PAW, 480 eV, dipole correction) relaxed up to 6 Å on each side of the interface, and the same atoms of each slab alone, for up to three pairs of endings. The values are those of the pair with the highest work of separation less the cost of its two cuts, which is the potential's less what the bare slabs gain in DFT.", "check_against_measurements": {"summary": "The works were compared with published values for 30 pairs. The 6 pairs of solid elements, whose values rest on estimated surface energies, were 0.27 J/m² off (root mean square), but the 24 of a metal on a carbide, nitride or boride, mostly measured as liquid drops and then raised by 28% (the median by which the solid metals' calculated surface energies exceed their liquids' measured surface tensions), were 1.3 J/m² too high on average, and their differences hardly beat predicting none (1.15 against 1.26 J/m²). The work functions of 41 faces, nearly all of elements, were 0.31 eV off, and 0.11 eV too low on average. Works between other compounds, and the distance, are unchecked. About a fifth of the library was added after this comparison: most of its magnets, ordered alloys and semimetals, every crystal of over 24 atoms, and those with Pr, Nd or a noble gas.", "properties": {"work of separation": {"bar": "missed, with an error in a change of 1.18 J/m², against a bar of 0.45 and 1.44 for predicting no change", "least_change_taken_as_resolved": "1.45 J/m²"}, "contact potential": {"bar": "missed, with an error in a change of 0.41 eV, against a bar of 0.30 and 0.82 for predicting no change", "least_change_taken_as_resolved": "0.45 eV"}}}, "warnings": ["Nothing tests how far the two crystals would react in time, or whether this interface could be grown. Other faces, endings or oxygen contents can give very different values."], "caution": "Some of these results are doubtful; see the notes after them.", "substrate": {"formula": "Ca", "space_group": "Fm-3m", "lattice_lengths_A": [5.555, 5.555, 5.555], "face": "(111)", "cells_in_the_ending": 1, "outer_planes_before_relaxing": "Ca, Ca at 3.2 Å", "bare_work_function_eV": 3.12}, "film": {"formula": "PdCoO2", "space_group": "R-3m", "lattice_lengths_A": [2.817, 2.817, 17.74], "face": "(01-12)", "cells_in_the_ending": 1, "outer_planes_before_relaxing": "O, PdCo at 0.5 Å, O at 1.1 Å, O at 2.4 Å", "on_the_relaxed_bare_face": "each element's outermost atom lies at a depth of 0.0 Å for O, 0.5 Å for Co and 0.5 Å for Pd", "note": "The lattice lengths are the unstrained crystal's, and the bare levels the strained film's.", "bare_work_function_eV": 4.99}, "fit": "6 cells of PdCoO₂(01-12) on 8 of Ca(111), with [20-2-1] along [1-21], in 106.9 Å² and 152 atoms; the film is strained by +2.8% and +0.3% in the plane and −1.2% along its normal", "values": {"work_of_separation_J_per_m2": 2.68, "shortest_distance_across_A": 2.12, "contact_potential_eV": 1.87}, "standard_errors": {}, "definitions": {"work_of_separation_J_per_m2": "The energy to part the interface into two relaxed slabs, with the film still strained.", "shortest_distance_across_A": "The shortest distance between an atom of the substrate and one of the film.", "contact_potential_eV": "The film's work function less the substrate's, on the bare faces that join."}, "search": ["the learned potential PET-MAD, with D3's dispersion, relaxed 32 placings, and has a work of separation of 2.71 J/m² for this one", "PdCoO₂ ends, before relaxing and in one cell of its face, in O, PdCo at 0.5 Å, O at 1.1 Å, O at 2.4 Å"], "other_endings": [], "bonding": "shortest distance across 2.12 Å (O–Ca, the film's atom first); contacts within 1.17 times their covalent radii and 0.7 Å of both atoms' shortest: O–Ca 14.0 per nm² at 2.12–2.79 Å, Co–Ca 9.4 per nm² at 2.62–2.87 Å, Pd–Ca 7.5 per nm² at 2.72–2.90 Å", "structure": {"cell_A": [[0.0, 6.803, 0.0], [-15.712, 0.0, 0.0], [0.0, 0.0, 34.56]], "symbols": "Ca Ca Ca Ca Ca Ca Ca Ca Ca Ca Ca Ca Ca Ca Ca Ca Ca Ca Ca Ca Ca Ca Ca Ca Ca Ca Ca Ca Ca Ca Ca Ca O Co Pd O O Co Pd O O Co Pd O O Co Pd O O Co Pd O O Co Pd O O Co Pd O O Co Pd O O Co Pd O O Co Pd O O Co Pd O O Co Pd O O Co Pd O O Co Pd O O Co Pd O O Co Pd O O Co Pd O O Co Pd O O Co Pd O O Co Pd O O Co Pd O O Co Pd O O Co Pd O O Co Pd O O Co Pd O O Co Pd O O Co Pd O O Co Pd O O Co Pd O O Co Pd O", "substrate_atoms": 32, "positions_from_the_learned_potential_A": [[-13.75, 3.41, 6.51], [-9.82, 1.14, 9.65], [-11.66, 2.22, 12.92], [-11.86, 6.25, 16.36], [-0.0, 0.01, 6.51], [-11.78, 4.54, 9.65], [-13.87, 5.66, 13.07], [-13.79, 2.38, 15.95], [-9.82, 3.41, 6.51], [-5.89, 1.14, 9.65], [-7.78, 2.25, 12.81], [-8.55, 0.72, 16.26], [-11.78, 0.01, 6.51], [-7.85, 4.54, 9.65], [-9.89, 5.7, 12.76], [-8.98, 4.13, 16.03], [-5.89, 3.41, 6.51], [-1.96, 1.14, 9.65], [-3.85, 2.26, 12.95], [-4.14, 6.4, 16.0], [-7.86, 0.01, 6.51], [-3.93, 4.54, 9.65], [-6.0, 5.6, 12.9], [-5.29, 2.97, 16.47], [-1.97, 3.41, 6.51], [-13.75, 1.14, 9.65], [-15.7, 2.28, 12.67], [-1.02, 0.67, 16.02], [-3.93, 0.01, 6.51], [-15.71, 4.54, 9.65], [-2.02, 5.65, 12.74], [-1.15, 4.07, 16.25], [-15.29, 1.06, 28.05], [-13.55, 0.66, 27.55], [-0.38, 2.79, 27.52], [-14.35, 5.75, 27.16], [-13.67, 0.95, 25.75], [-14.52, 6.13, 25.29], [-14.52, 2.73, 25.25], [-12.74, 5.63, 24.78], [-14.7, 6.54, 23.45], [-12.92, 6.05, 22.96], [-15.54, 1.52, 22.96], [-13.76, 4.42, 22.47], [-13.1, 6.45, 21.12], [-13.94, 4.81, 20.65], [-13.95, 1.42, 20.66], [-14.78, 3.18, 20.18], [-14.09, 5.18, 18.78], [-14.92, 3.56, 18.29], [-14.89, 0.18, 18.19], [-0.03, 2.08, 17.39], [-2.19, 6.73, 28.05], [-0.46, 6.33, 27.55], [-3.0, 1.66, 27.52], [-1.26, 4.62, 27.16], [-0.58, 6.62, 25.75], [-1.42, 4.99, 25.29], [-1.42, 1.6, 25.25], [-15.36, 4.5, 24.78], [-1.6, 5.41, 23.45], [-15.54, 4.92, 22.96], [-2.44, 0.38, 22.96], [-0.67, 3.29, 22.44], [-0.01, 5.31, 21.11], [-0.84, 3.66, 20.61], [-0.83, 0.28, 20.63], [-1.67, 2.03, 20.15], [-1.02, 4.03, 18.67], [-1.86, 2.37, 18.19], [-1.89, 5.87, 18.28], [-2.74, 0.79, 17.52], [-4.81, 5.6, 28.05], [-3.08, 5.19, 27.55], [-5.62, 0.52, 27.52], [-3.88, 3.48, 27.16], [-3.2, 5.49, 25.75], [-4.04, 3.86, 25.29], [-4.04, 0.46, 25.25], [-2.27, 3.37, 24.78], [-4.22, 4.28, 23.45], [-2.45, 3.78, 22.96], [-5.06, 6.05, 22.96], [-3.28, 2.16, 22.46], [-2.61, 4.17, 21.11], [-3.44, 2.53, 20.63], [-3.44, 5.95, 20.68], [-4.29, 0.9, 20.23], [-3.61, 2.86, 18.73], [-4.41, 1.18, 18.33], [-4.46, 4.71, 18.39], [-5.31, 6.45, 17.8], [-7.43, 4.47, 28.05], [-5.69, 4.06, 27.55], [-8.24, 6.19, 27.52], [-6.5, 2.35, 27.16], [-5.82, 4.36, 25.75], [-6.66, 2.73, 25.29], [-6.66, 6.13, 25.25], [-4.88, 2.23, 24.78], [-6.84, 3.14, 23.45], [-5.06, 2.65, 22.96], [-7.68, 4.92, 22.96], [-5.91, 1.02, 22.47], [-5.23, 3.04, 21.11], [-6.07, 1.41, 20.64], [-6.09, 4.82, 20.66], [-6.92, 6.59, 20.2], [-6.2, 1.78, 18.74], [-7.01, 0.11, 18.31], [-7.16, 3.62, 18.29], [-7.96, 5.45, 17.54], [-10.05, 3.33, 28.05], [-8.31, 2.92, 27.55], [-10.86, 5.06, 27.52], [-9.12, 1.21, 27.16], [-8.44, 3.22, 25.75], [-9.28, 1.59, 25.29], [-9.28, 5.0, 25.25], [-7.5, 1.1, 24.78], [-9.46, 2.01, 23.45], [-7.68, 1.52, 22.96], [-10.3, 3.79, 22.96], [-8.53, 6.69, 22.45], [-7.85, 1.92, 21.11], [-8.69, 0.28, 20.62], [-8.7, 3.69, 20.65], [-9.53, 5.46, 20.15], [-8.84, 0.67, 18.69], [-9.7, 5.82, 18.24], [-9.78, 2.48, 18.25], [-10.63, 4.29, 17.56], [-12.67, 2.2, 28.05], [-10.93, 1.79, 27.55], [-13.48, 3.92, 27.52], [-11.73, 0.08, 27.16], [-11.06, 2.09, 25.75], [-11.9, 0.46, 25.29], [-11.9, 3.86, 25.25], [-10.12, 6.77, 24.78], [-12.08, 0.88, 23.45], [-10.3, 0.38, 22.96], [-12.92, 2.65, 22.96], [-11.14, 5.56, 22.46], [-10.47, 0.78, 21.11], [-11.31, 5.95, 20.64], [-11.31, 2.57, 20.68], [-12.15, 4.33, 20.24], [-11.49, 6.32, 18.73], [-12.31, 4.61, 18.37], [-12.33, 1.35, 18.38], [-13.16, 3.1, 17.84]], "relaxed_positions_A": [[-13.75, 3.41, 6.51], [-9.82, 1.14, 9.65], [-11.66, 2.28, 12.92], [-11.9, 6.26, 16.38], [-0.0, 0.01, 6.51], [-11.78, 4.54, 9.65], [-13.89, 5.68, 13.11], [-13.78, 2.37, 16.0], [-9.82, 3.41, 6.51], [-5.89, 1.14, 9.65], [-7.76, 2.28, 12.82], [-8.63, 0.78, 16.34], [-11.78, 0.01, 6.51], [-7.85, 4.54, 9.65], [-9.89, 5.74, 12.77], [-9.02, 4.19, 16.06], [-5.89, 3.41, 6.51], [-1.96, 1.14, 9.65], [-3.83, 2.26, 12.96], [-4.14, 6.42, 16.05], [-7.86, 0.01, 6.51], [-3.93, 4.54, 9.65], [-6.0, 5.65, 12.88], [-5.3, 2.99, 16.42], [-1.97, 3.41, 6.51], [-13.75, 1.14, 9.65], [-15.7, 2.28, 12.67], [-1.02, 0.7, 16.04], [-3.93, 0.01, 6.51], [-15.71, 4.54, 9.65], [-2.04, 5.65, 12.74], [-1.12, 4.11, 16.3], [-15.27, 1.03, 28.05], [-13.54, 0.62, 27.55], [-0.37, 2.76, 27.52], [-14.34, 5.72, 27.16], [-13.66, 0.92, 25.75], [-14.5, 6.1, 25.29], [-14.5, 2.7, 25.25], [-12.73, 5.6, 24.78], [-14.68, 6.51, 23.45], [-12.91, 6.02, 22.95], [-15.53, 1.49, 22.95], [-13.75, 4.39, 22.48], [-13.09, 6.44, 21.13], [-13.93, 4.8, 20.65], [-13.95, 1.4, 20.67], [-14.77, 3.15, 20.17], [-14.09, 5.2, 18.82], [-14.91, 3.6, 18.28], [-14.88, 0.2, 18.2], [-0.01, 2.06, 17.45], [-2.18, 6.7, 28.05], [-0.44, 6.29, 27.55], [-2.99, 1.62, 27.52], [-1.25, 4.58, 27.16], [-0.57, 6.59, 25.75], [-1.41, 4.96, 25.29], [-1.41, 1.56, 25.25], [-15.35, 4.47, 24.78], [-1.59, 5.38, 23.45], [-15.53, 4.89, 22.95], [-2.43, 0.35, 22.95], [-0.66, 3.25, 22.45], [0.0, 5.29, 21.11], [-0.83, 3.64, 20.61], [-0.83, 0.27, 20.64], [-1.66, 2.01, 20.15], [-1.02, 4.05, 18.7], [-1.87, 2.39, 18.19], [-1.9, 5.88, 18.28], [-2.74, 0.81, 17.54], [-4.8, 5.57, 28.05], [-3.06, 5.16, 27.55], [-5.61, 0.49, 27.52], [-3.87, 3.45, 27.16], [-3.19, 5.46, 25.75], [-4.03, 3.83, 25.29], [-4.03, 0.43, 25.25], [-2.25, 3.33, 24.78], [-4.21, 4.24, 23.45], [-2.43, 3.75, 22.95], [-5.05, 6.02, 22.95], [-3.27, 2.12, 22.46], [-2.6, 4.15, 21.11], [-3.43, 2.51, 20.62], [-3.44, 5.94, 20.69], [-4.28, 0.88, 20.22], [-3.61, 2.87, 18.74], [-4.44, 1.23, 18.28], [-4.46, 4.71, 18.4], [-5.32, 6.44, 17.84], [-7.42, 4.43, 28.05], [-5.68, 4.03, 27.55], [-8.23, 6.16, 27.52], [-6.49, 2.32, 27.16], [-5.81, 4.32, 25.75], [-6.65, 2.69, 25.29], [-6.65, 6.1, 25.25], [-4.87, 2.2, 24.78], [-6.83, 3.11, 23.45], [-5.05, 2.62, 22.95], [-7.67, 4.89, 22.95], [-5.9, 0.99, 22.47], [-5.22, 3.02, 21.12], [-6.06, 1.39, 20.64], [-6.09, 4.8, 20.66], [-6.92, 6.56, 20.19], [-6.22, 1.78, 18.77], [-7.02, 0.1, 18.34], [-7.17, 3.6, 18.3], [-7.95, 5.42, 17.61], [-10.04, 3.3, 28.05], [-8.3, 2.89, 27.55], [-10.85, 5.03, 27.52], [-9.1, 1.18, 27.16], [-8.43, 3.19, 25.75], [-9.27, 1.56, 25.29], [-9.27, 4.97, 25.25], [-7.49, 1.07, 24.78], [-9.45, 1.98, 23.45], [-7.67, 1.48, 22.95], [-10.29, 3.75, 22.95], [-8.51, 6.66, 22.45], [-7.85, 1.9, 21.12], [-8.69, 0.26, 20.62], [-8.71, 3.69, 20.68], [-9.53, 5.43, 20.17], [-8.85, 0.67, 18.72], [-9.72, 5.83, 18.2], [-9.78, 2.5, 18.29], [-10.63, 4.27, 17.64], [-12.66, 2.17, 28.05], [-10.92, 1.76, 27.55], [-13.47, 3.89, 27.52], [-11.72, 0.05, 27.16], [-11.04, 2.06, 25.75], [-11.89, 0.43, 25.29], [-11.88, 3.83, 25.25], [-10.11, 6.74, 24.78], [-12.06, 0.84, 23.45], [-10.29, 0.35, 22.95], [-12.91, 2.62, 22.95], [-11.13, 5.53, 22.46], [-10.46, 0.77, 21.12], [-11.3, 5.94, 20.64], [-11.3, 2.55, 20.68], [-12.14, 4.31, 20.23], [-11.48, 6.33, 18.75], [-12.32, 4.63, 18.38], [-12.33, 1.36, 18.4], [-13.14, 3.11, 17.88]], "largest_force_eV_per_A": 0.061}, "notes_on_the_results": {"warnings": ["The joined cell has rearranged, moving an atom of Ca in Ca by 1.2 Å, and another search could end elsewhere."]}, "run_times": ["structure search with the learned potential PET-MAD and D3 (152 atoms): 287 s on 16 vCPUs (AMD EPYC).", "r²SCAN+rVV10 relaxation of a slab in our DFT code, 2 runs (120 to 152 atoms): 166 to 746 s each on 16 vCPUs (Intel Xeon).", "r²SCAN+rVV10 single point of a slab in our DFT code, 2 runs (120 to 152 atoms): 123 to 360 s each on 16 vCPUs (Intel Xeon).", "r²SCAN+rVV10 relaxation of a slab in our DFT code (32 atoms): 97 s on 16 vCPUs (Intel Xeon).", "r²SCAN+rVV10 single point of a slab in our DFT code (32 atoms): 136 s on 16 vCPUs (Intel Xeon)."]}